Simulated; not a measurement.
{"formula": "Y2Cu4Ga3Si", "space_group": "P-4m2", "property": "optical response and colour of a metal", "method": {"name": "r²SCAN", "program": "dft", "known_error": "In our tests on 21 metals, its reflectance near 633 nm missed the measured one by 4 percentage points in the median, but by 19 to 28 in copper, TiN and AuAl₂, and in an earlier test by 38 in VN."}, "notes": ["The spectrum is that of independent particles, without local fields or spin–orbit coupling. The free electrons' damping isn't calculated, but taken as 0.1 eV. The transitions between bands are smeared by 0.1 eV, and their lifetimes, which would smooth peaks and dips, are left out.", "A reflectance is a flat surface's at normal incidence, and the colour is that of its mirror reflection in daylight. They and ε are means over polarisations. The film is free-standing and has that mean ε, and the sunlight is AM1.5G. The sphere is far smaller than the wavelength, and a value for a range is a mean over photon energy.", "r²SCAN puts the filled d bands of Cu too high, so any transitions from them begin too low, in a true metal by some tenths of an eV.", "The lowest plasmon is taken as the first energy at which ε₁ rises through zero with an ε₂ under 2, or under 5 if that zero is sharp. The strongest peak of energy loss can lie far higher. Over 8 eV ε₁ often grazes zero, so the plasmon can be many eV wide, and another zero could have counted. Its energy hasn't been tested against measurement."], "structure": {"cell": {"a": 4.057, "c": 10.018}, "sites": [["Y", "2g", 0, 0.5, 0.2503], ["Cu", "1a", 0, 0, 0], ["Cu", "1b", 0.5, 0.5, 0], ["Cu", "2g", 0, 0.5, 0.6293], ["Ga", "1c", 0.5, 0.5, 0.5], ["Ga", "2g", 0, 0.5, 0.8679], ["Si", "1d", 0, 0, 0.5]], "relaxed_in": "r²SCAN", "starting_structure": "a calculated one from the Alexandria database"}, "values": {"unscreened_plasma_energy_of_free_electrons_eV": 5.62, "least_unscreened_plasma_energy_over_polarisations_eV": 4.96, "polarisation_of_plasmon_and_onset": "across c", "lowest_plasmon_eV": 14.41, "interband_onset_eV": null, "reflectance_percent": {"450 nm": 49, "550 nm": 49, "633 nm": 60, "650 nm": 61}, "permittivity_at_633_nm": {"ε1": -6.8, "ε2": 15}, "interband_ε2": {"0.5 eV": 56, "0.75 eV": 36, "1 eV": 25, "1.25 eV": 17, "1.5 eV": 14, "2 eV": 14, "3 eV": 9.8, "5 eV": 8.8}, "plasmonic_quality_−ε1/ε2_at_633_nm": 0.44, "colour_CIELAB": {"L*": 77, "a*": 4, "b*": 3, "C*": 5}, "sunlight_absorbed_by_an_opaque_piece_percent": 37, "daylight_through_a_10_nm_film_percent": 31, "width_of_hyperbolic_range_eV": 0.0, "absorption_of_a_small_sphere_in_water_um2_per_um3": {"400 to 700 nm": 21, "700 to 1350 nm": 6.0}, "mean_interband_ε2_from_800_to_2500_nm": 28}, "ground_state": {"method": "r²SCAN", "program": "dft", "energy_above_hull_meV_per_atom": 44, "magnetic_order": "none"}, "notes_on_the_results": {"notes": ["The free electrons' plasma energy is 5.62 eV (5.9 across c and 5.0 along c). The plasmon is given for light polarised across c, where the crystal conducts best. That polarisation's ε₁ first rises through zero at 3.32 eV, but with an ε₂ of 9.4 that is too damped to count as a plasmon. The lowest zero that is sharp, or has little loss, is the plasmon at 14.41 eV.", "For light polarised across c, the ε₂ of the transitions between bands is already over 1 at 0.3 eV, the lowest energy that is looked at, so no onset is given. A clear window, in which it stays under 1 just above the plasmon, is looked for only where the plasmon lies under 5 eV.", "At 633 nm, depending on the polarisation, it reflects 61% across c and 58% along c, a contrast of 3 points.", "The absorption of a small sphere of it in water has no strong, clear peak between 0.5 and 5 eV, but rises to 60 μm² per μm³ by 5 eV. The sphere's plasmon needs ε₁ near −3.5 and a small ε₂.", "From 2.29 eV to 3.31 eV, ε₁ is negative for one polarisation and positive for another, and that is the widest of several such stretches. But to count as hyperbolic it has to be larger in size than ε₂ in both, and no such range is 0.05 eV wide. Within that stretch it comes nearest at 3.11 eV, where ε is −1.7 + 9.2i across c and 1.9 + 11i along c."]}, "run_times": {"this_property": ["r²SCAN single point with independent-particle optics (10 atoms, 384 k-points, 192-point k-mesh for the optics, 133 bands, k·p interpolation between the k-points): 69 s on 4 vCPUs (AMD EPYC)."]}}